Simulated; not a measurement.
{"material": "amorphous SiO₂/largely crystalline HfO₂ with an oxide layer of Sm, at 10.9×10¹⁴ cations/cm²", "family": "thinner and thicker dipole layers between amorphous silica and largely crystalline hafnia", "design": {"dopant": "Sm", "codopant": null, "share": 50, "cations": 12}, "added_cations_1e14_per_cm2": {"Sm": 10.88}, "method": "Learned potentials made this structure. NEP89 quenched the two films, and PET-MAD relaxed them, and then, with every mass set to 25 u, melted the middle of the stack at 5000 K, held it at 3200 K for 4.5 ps, cooled it to 1400 K in 9 ps and then to 100 K, and relaxed it. r²SCAN in our DFT code at 500 eV (PAW, Γ point, dipole correction) then relaxed it for up to 12 steps, towards 0.12 eV/Å. Atoms tagged 0 stayed where the potentials put them, and those tagged 2 moved as one body. The undoped stacks' and crystalline oxides' values were calculated beforehand in our DFT code, with the same PAW files. A threshold shift is the vacuum step of a blank, which is the same stack with a layer of HfO₂, less this stack's. The learned potential is poor for open 4f shells, so it melted Y in place of Sm, and only the DFT relaxation tells the two apart. There Sm is trivalent, with its 4f electrons held in the core, so their levels are left out of the gap. The blank's layer has as many cations as this one. What HSE06 adds to the blank is taken from a blank with eight. No cell was tested for whether bonds still join the silica to the hafnia.", "check_against_measurements": "At this dose the method failed its check. With La, Al and Y, mean shifts from the blank were 0.37 V off, where predicting no shift gives 0.29, though the three came out in the measured order. From the stack with no layer, which wasn't the check's zero, they were 0.20 V off. The measured values were interpolated or scaled from other doses, and the other elements and quantities are unchecked at this one. No measured shift was compared for Sm.", "limits": "There is no silicon channel, gate metal or fixed charge, and the layer was put at the interface by hand. The potentials have no explicit long-range electrostatics. PET-MAD's energies favour large dipoles more than r²SCAN's do, so it probably exaggerates differences between layers. The slab's free faces can set its gap. The melt's height is fixed by an assumed volume for each oxide, which the added thickness mostly repeats.", "note": "This is one small glass. Its step scatters from glass to glass by 0.6 to 1.2 V, depending on the layer, so only the mean of many is a prediction. A state's shares are as our DFT code divides it among the atoms, and another division would give other shares.", "caution": "Some of these results are doubtful; see the notes after them.", "zero_of_the_shifts": "The blank only adds HfO₂ to HfO₂, which should shift nothing, yet its vacuum step lies 0.41 ± 0.05 V from that of the stack with no layer, for an unknown cause. So the zero of these shifts is unsure by about that much, and those from the blank were mostly more negative than the measured ones.", "threshold_shift_of_all_cells_V": {"mean": -0.687, "standard_error": 0.083, "cells": 125, "mean_from_the_stack_with_no_layer": -0.275}, "r2SCAN": {"vacuum_step_hafnia_less_silica_eV": -1.939, "slab_gap_eV": 3.957, "highest_filled_state_shares": {"O": 0.94, "Si": 0.03, "Hf": 0.01, "Sm": 0.02}, "lowest_empty_state_shares": {"O": 0.45, "Si": 0.0, "Hf": 0.53, "Sm": 0.02}, "threshold_shift_V": 0.069, "largest_force_left_eV_per_angstrom": 0.276, "dopants": {"Sm": {"effective_coordination_number": 5.52, "oxygen_bond_angstrom": 2.349, "share_of_its_oxygens_on_Si": 0.45, "share_of_its_oxygens_on_Hf": 0.55}}, "Si_O_Si_bridges": 39, "oxygens_on_one_Si": 18, "O_O_bonds": 0}, "structure_from_the_learned_potentials": {"cell_angstrom": [10.5, 10.5, 31.0], "elements": "O Si Si O Si Si O O O O O O O O Si Si O Si O O Si O Si O O O O O O O O O Si Si Si Si O Si O O O O O O O O O Si Si Si O O Si O Si Si Si O O Si O Si O O O O O O O O Si O O O O Hf O Hf Hf O O Hf O O Hf O O O O O O O O O Hf O O O O Hf Hf O Hf Hf Hf O O Hf O Hf O O Hf Hf Hf O Hf O Hf Hf O Hf O O O O O O O O O O O O Hf O O Hf O O Hf Hf O O O O Sm O O Sm Sm O O O O O Sm Sm Sm Sm O Sm Sm Sm O Sm O O O O O O O Sm", "tags": "001111010100100111101010100001111000001110011111100001000101111000001001212112212111211222221112121212211222212222211212111111122121111222211212111111111111111111111111111111", "positions_angstrom": [[3.792, 8.636, 7.815], [7.759, 6.128, 6.082], [9.833, 1.368, 9.718], [9.651, 8.023, 13.877], [0.043, 8.809, 9.121], [2.274, 9.385, 11.13], [2.529, 9.743, 5.886], [4.28, 4.84, 9.992], [0.84, 8.974, 7.69], [9.612, 7.493, 9.033], [9.82, 1.981, 8.218], [0.315, 0.647, 6.198], [0.65, 2.094, 10.282], [5.934, 2.507, 5.792], [5.158, 8.145, 8.557], [6.084, 9.391, 11.182], [9.278, 3.133, 13.481], [3.249, 0.927, 9.186], [4.149, 7.856, 16.156], [5.305, 6.587, 8.174], [1.838, 1.927, 11.318], [7.894, 6.068, 7.693], [5.224, 3.878, 10.951], [7.062, 10.428, 5.746], [6.135, 2.859, 10.058], [6.581, 5.103, 5.634], [7.075, 1.338, 7.944], [5.059, 8.904, 5.509], [7.426, 7.683, 5.673], [5.314, 8.34, 10.158], [2.911, 8.489, 12.243], [6.347, 0.232, 10.272], [8.874, 1.766, 12.622], [0.003, 4.905, 6.221], [1.467, 10.311, 6.971], [2.9, 5.617, 6.015], [6.392, 8.9, 7.814], [5.436, 4.038, 6.1], [4.575, 3.162, 12.216], [6.198, 5.013, 11.771], [8.828, 1.784, 10.96], [0.161, 3.307, 6.068], [8.515, 2.015, 5.895], [7.436, 1.198, 13.067], [1.736, 0.323, 11.845], [3.098, 2.077, 10.33], [7.47, 8.556, 11.623], [10.003, 3.37, 14.972], [6.09, 1.456, 9.231], [7.073, 1.446, 6.326], [10.377, 5.223, 7.82], [4.625, 1.343, 8.524], [3.629, 8.592, 6.18], [8.773, 5.326, 10.121], [6.535, 8.962, 6.175], [9.963, 1.967, 6.598], [4.356, 5.309, 8.439], [4.462, 5.758, 13.97], [9.2, 5.596, 5.5], [5.84, 5.084, 13.438], [3.258, 10.029, 10.001], [0.462, 8.12, 14.825], [9.809, 10.24, 9.506], [1.372, 5.433, 5.547], [4.016, 4.548, 5.428], [2.956, 5.472, 7.641], [5.168, 4.098, 7.715], [2.117, 0.875, 8.045], [0.092, 4.876, 15.106], [3.246, 7.139, 5.608], [9.157, 5.873, 8.673], [9.876, 0.605, 13.206], [4.26, 7.421, 25.572], [0.917, 0.701, 18.091], [0.762, 10.235, 25.527], [6.085, 9.204, 21.167], [4.22, 8.98, 21.924], [0.762, 3.615, 24.037], [4.262, 8.867, 24.05], [8.057, 6.01, 16.893], [6.014, 5.03, 23.555], [2.232, 4.925, 21.369], [6.043, 1.434, 15.703], [0.557, 6.133, 21.165], [4.261, 3.614, 24.039], [8.367, 6.084, 20.795], [2.916, 0.999, 20.598], [6.014, 10.28, 23.565], [0.761, 4.98, 25.512], [7.76, 10.234, 25.526], [7.764, 4.982, 25.512], [2.512, 5.029, 23.556], [7.657, 3.836, 21.892], [9.434, 2.118, 20.589], [2.899, 0.844, 18.568], [7.759, 2.177, 25.568], [6.025, 4.402, 19.75], [7.759, 7.421, 25.57], [5.453, 9.916, 19.46], [6.011, 6.277, 25.142], [4.218, 8.357, 18.105], [4.26, 2.175, 25.57], [0.762, 8.868, 24.052], [3.777, 4.653, 18.155], [1.39, 0.963, 13.952], [2.512, 2.5, 23.755], [9.512, 7.754, 23.76], [7.762, 8.868, 24.051], [9.51, 10.28, 23.57], [6.141, 5.288, 21.526], [6.011, 7.754, 23.759], [2.511, 10.281, 23.568], [9.511, 6.275, 25.142], [9.51, 1.033, 25.151], [2.511, 6.276, 25.142], [3.985, 6.526, 18.871], [9.514, 4.301, 21.005], [0.762, 2.177, 25.566], [9.733, 7.654, 20.909], [6.011, 1.029, 25.149], [2.531, 9.208, 19.312], [8.98, 0.401, 21.492], [3.34, 0.617, 14.204], [2.524, 4.848, 16.682], [4.279, 4.384, 21.844], [6.217, 8.056, 17.819], [7.073, 0.655, 21.151], [9.511, 2.502, 23.756], [4.266, 10.233, 25.524], [5.467, 9.808, 12.628], [4.263, 4.98, 25.512], [0.73, 8.929, 21.908], [0.806, 3.666, 21.912], [9.701, 9.793, 20.021], [2.504, 9.731, 21.273], [9.512, 5.029, 23.554], [6.01, 2.501, 23.756], [7.76, 3.616, 24.037], [2.512, 7.755, 23.76], [5.571, 5.039, 17.12], [10.326, 9.385, 18.05], [2.511, 1.031, 25.15], [8.061, 8.842, 21.861], [0.762, 7.421, 25.571], [9.011, 3.134, 16.261], [6.876, 9.068, 15.314], [6.771, 3.334, 16.35], [7.027, 6.208, 13.757], [4.136, 2.498, 18.472], [6.914, 6.208, 18.733], [2.369, 5.106, 14.624], [2.366, 4.337, 19.573], [7.199, 2.007, 18.262], [1.083, 8.604, 10.356], [9.878, 7.516, 18.916], [1.238, 9.578, 14.724], [6.231, 7.02, 15.755], [10.092, 5.783, 17.245], [9.443, 2.074, 18.303], [8.087, 6.446, 11.817], [1.737, 2.676, 12.717], [8.04, 9.562, 13.616], [3.456, 8.871, 14.268], [6.533, 10.395, 17.117], [1.718, 7.13, 14.502], [5.323, 1.584, 13.623], [9.639, 4.282, 18.984], [4.015, 10.306, 17.33], [0.105, 7.994, 16.453], [6.179, 3.736, 14.26], [0.746, 2.335, 15.222], [8.828, 10.392, 17.434], [6.031, 7.18, 20.784], [5.879, 2.189, 19.914]]}, "structure_after_r2SCAN": {"cell_angstrom": [10.5, 10.5, 31.0], "elements": "O Si Si O Si Si O O O O O O O O Si Si O Si O O Si O Si O O O O O O O O O Si Si Si Si O Si O O O O O O O O O Si Si Si O O Si O Si Si Si O O Si O Si O O O O O O O O Si O O O O Hf O Hf Hf O O Hf O O Hf O O O O O O O O O Hf O O O O Hf Hf O Hf Hf Hf O O Hf O Hf O O Hf Hf Hf O Hf O Hf Hf O Hf O O O O O O O O O O O O Hf O O Hf O O Hf Hf O O O O Sm O O Sm Sm O O O O O Sm Sm Sm Sm O Sm Sm Sm O Sm O O O O O O O Sm", "tags": "001111010100100111101010100001111000001110011111100001000101111000001001212112212111211222221112121212211222212222211212111111122121111222211212111111111111111111111111111111", "positions_angstrom": [[3.792, 8.636, 7.815], [7.759, 6.128, 6.082], [9.797, 1.327, 9.685], [9.573, 7.726, 13.574], [0.045, 8.779, 9.106], [2.298, 9.318, 11.068], [2.529, 9.743, 5.886], [4.192, 4.834, 9.961], [0.84, 8.974, 7.69], [9.583, 7.485, 9.069], [9.82, 1.981, 8.218], [0.315, 0.647, 6.198], [0.532, 2.099, 10.382], [5.934, 2.507, 5.792], [5.158, 8.145, 8.557], [6.087, 9.335, 11.136], [9.205, 2.86, 13.279], [3.25, 0.914, 9.18], [3.656, 7.084, 16.051], [5.305, 6.587, 8.174], [1.774, 1.874, 11.335], [7.894, 6.068, 7.693], [5.152, 3.898, 10.889], [7.062, 10.428, 5.746], [6.032, 2.769, 10.12], [6.581, 5.103, 5.634], [7.075, 1.338, 7.944], [5.059, 8.904, 5.509], [7.426, 7.683, 5.673], [5.302, 8.287, 10.15], [2.927, 8.413, 12.163], [6.325, 0.171, 10.224], [8.778, 1.5, 12.459], [0.003, 4.905, 6.221], [1.467, 10.311, 6.971], [2.9, 5.617, 6.015], [6.392, 8.9, 7.814], [5.436, 4.038, 6.1], [4.395, 3.38, 12.205], [6.255, 4.934, 11.565], [8.667, 1.648, 10.823], [0.161, 3.307, 6.068], [8.515, 2.015, 5.895], [7.349, 0.991, 12.979], [1.7, 0.243, 11.764], [3.033, 2.041, 10.342], [7.478, 8.582, 11.607], [9.959, 3.044, 14.723], [6.084, 1.416, 9.224], [7.073, 1.446, 6.326], [10.377, 5.223, 7.82], [4.625, 1.343, 8.524], [3.629, 8.592, 6.18], [8.819, 5.221, 10.072], [6.535, 8.962, 6.175], [9.963, 1.967, 6.598], [4.356, 5.309, 8.439], [4.566, 5.72, 13.741], [9.2, 5.596, 5.5], [5.915, 4.967, 13.186], [3.287, 10.01, 9.975], [0.432, 7.707, 14.482], [9.839, 10.21, 9.481], [1.372, 5.433, 5.547], [4.016, 4.548, 5.428], [2.956, 5.472, 7.641], [5.168, 4.098, 7.715], [2.117, 0.875, 8.045], [0.117, 4.512, 14.741], [3.246, 7.139, 5.608], [9.157, 5.873, 8.673], [9.798, 0.345, 12.996], [3.958, 6.938, 25.111], [0.785, 0.096, 17.644], [0.461, 9.753, 25.066], [5.813, 8.882, 20.82], [3.932, 8.566, 21.505], [0.46, 3.133, 23.576], [3.961, 8.384, 23.589], [7.858, 5.515, 16.451], [5.712, 4.548, 23.094], [1.99, 4.491, 20.728], [5.886, 1.163, 15.459], [0.356, 5.783, 20.639], [3.959, 3.132, 23.578], [8.086, 5.67, 20.621], [2.445, 0.536, 20.212], [5.712, 9.798, 23.104], [0.459, 4.498, 25.051], [7.458, 9.752, 25.065], [7.462, 4.499, 25.051], [2.21, 4.547, 23.095], [7.302, 3.326, 21.452], [9.257, 1.694, 20.276], [2.751, 0.28, 18.213], [7.457, 1.694, 25.107], [5.871, 4.061, 19.358], [7.457, 6.939, 25.109], [5.121, 9.897, 19.285], [5.709, 5.794, 24.681], [3.798, 7.607, 17.885], [3.958, 1.692, 25.109], [0.46, 8.386, 23.591], [3.527, 4.042, 17.794], [1.274, 0.579, 13.863], [2.211, 2.018, 23.294], [9.21, 7.272, 23.299], [7.46, 8.386, 23.59], [9.209, 9.798, 23.109], [5.811, 4.944, 21.089], [5.709, 7.271, 23.298], [2.209, 9.799, 23.106], [9.209, 5.793, 24.681], [9.208, 0.551, 24.69], [2.209, 5.794, 24.681], [3.284, 5.844, 18.815], [9.204, 3.827, 20.704], [0.46, 1.695, 25.105], [9.455, 7.195, 20.488], [5.709, 0.547, 24.688], [2.309, 8.669, 18.994], [8.866, -0.094, 21.064], [3.222, 0.4, 14.154], [2.56, 4.117, 16.157], [3.986, 3.92, 21.328], [5.828, 7.627, 17.695], [6.96, 0.217, 20.928], [9.209, 2.019, 23.295], [3.964, 9.75, 25.063], [5.387, 9.74, 12.533], [3.961, 4.498, 25.051], [0.314, 8.61, 21.444], [0.543, 3.303, 21.478], [9.376, 9.459, 19.411], [2.178, 9.287, 20.897], [9.21, 4.547, 23.093], [5.708, 2.019, 23.294], [7.458, 3.134, 23.576], [2.21, 7.273, 23.299], [5.304, 4.693, 16.955], [10.037, 8.916, 17.515], [2.21, 0.549, 24.688], [7.809, 8.379, 21.402], [0.46, 6.939, 25.11], [9.002, 2.984, 16.064], [6.1, 8.713, 15.062], [6.704, 3.084, 16.199], [7.101, 6.062, 13.577], [3.99, 1.947, 18.124], [7.036, 5.868, 18.47], [2.442, 4.673, 14.046], [1.926, 3.565, 19.066], [7.141, 1.514, 18.008], [1.107, 8.536, 10.305], [9.332, 7.073, 18.486], [1.124, 9.202, 14.57], [5.924, 6.521, 15.547], [9.972, 5.246, 16.856], [9.408, 1.622, 17.967], [8.398, 6.511, 11.824], [1.747, 2.56, 12.775], [7.801, 9.398, 13.76], [3.636, 8.642, 14.229], [6.112, 10.042, 16.967], [1.611, 6.729, 14.011], [5.136, 1.47, 13.392], [9.228, 3.927, 18.715], [3.786, 9.612, 16.981], [0.037, 7.448, 16.095], [6.186, 3.636, 14.079], [0.519, 1.884, 15.117], [8.627, 9.847, 16.639], [5.704, 6.844, 20.381], [5.79, 1.793, 19.738]]}, "notes_on_the_results": {"known_limit": "Where our DFT code holds a lanthanide's 4f shell in the core, it uses pslibrary's PAW files with an added f projector. That projector was set by agreement with VASP, so a repeat in VASP isn't wholly independent. "}, "run_times": ["melt and quench of 2 cells with the learned potential PET-MAD, 64 runs (174 atoms): 2,109 to 6,602 s each on 4 vCPUs (AMD EPYC, Intel Xeon).", "r²SCAN relaxation in our DFT code, 126 runs (174 atoms): 210 to 1,578 s each on 16 vCPUs (AMD EPYC, Intel Xeon).", "HSE06 single point in our DFT code, 4 runs (174 atoms): 785 to 1,140 s each on 16 vCPUs (AMD EPYC, Intel Xeon)."]}